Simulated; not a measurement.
{"formula": "LiSrAgGeS4", "space_group": "I-4", "property": "effective masses", "method": {"name": "r²SCAN without spin–orbit coupling or phonons, as the bare bands' conductivity masses, averaged over each edge's carriers at 300 K", "program": "The DFT code and BoltzTraP2 26.3.1", "known_error": "In our tests against HSE06 with spin–orbit coupling, r²SCAN's mean masses were 8% off for the electrons of 12 semiconductors and 13% off for the holes of nine, which were mostly too light."}, "notes": ["A carrier's mass is the harmonic mean over directions.", "The distance to the next band is the least at one k-point, among the states within 0.1 eV of the edge.", "Coordinates of k are in the reciprocal axes of the conventional cell.", "The remaining notes are on the crystal's structure and ground state.", "r²SCAN puts Cu's and Ag's filled d levels too high, so such a compound's gap is typically 0.6 to 1.1 eV too narrow, and can close."], "values": {"electron_mass_mₑ": 0.49, "electron_masses_by_direction_mₑ": {"in the ab plane": 0.52, "along c": 0.46}, "electron_density_of_states_mass_mₑ": 0.48, "effective_density_of_conduction_states_at_300_K_per_cm3": 8.4e+18, "conduction_bottom_at": "zone-boundary point k = (0, 0, 1)", "distance_to_the_next_conduction_band_eV": 2.0, "hole_mass_mₑ": 0.8, "hole_masses_by_direction_mₑ": {"in the ab plane": 0.67, "along c": 1.3}, "hole_density_of_states_mass_mₑ": 0.8, "effective_density_of_valence_states_at_300_K_per_cm3": 1.8e+19, "valence_top_at": "zone-boundary point k = (0, 0, 1)", "distance_to_the_next_valence_band_eV": 1.2}, "structure": {"cell": {"a": 6.679, "c": 7.802}, "sites": [["Li", "2a", 0, 0, 0], ["Ag", "2b", 0, 0, 0.5], ["Sr", "2c", 0, 0.5, 0.25], ["Ge", "2d", 0, 0.5, 0.75], ["S", "8g", 0.1846, 0.2987, 0.9112]], "relaxed_in": "r²SCAN", "starting_structure": "a calculated one from the Open Quantum Materials Database"}, "ground_state": {"method": "r²SCAN", "program": "dft", "energy_above_hull_meV_per_atom": 1, "magnetic_order": "none"}, "run_times": {"this_property": ["r²SCAN single point with band energies, 4 runs (8 atoms, 4×4×4 k-mesh): from 13 s (bands at 24 k-points) to 25 s (bands at 70 k-points) on 4 vCPUs (AMD EPYC), summing to 69 s.", "r²SCAN single point with band energies, 2 runs (8 atoms, 4×4×4 k-mesh, bands at 320 k-points): 7 to 10 s each on 16 vCPUs (AMD EPYC).", "BoltzTraP2, band interpolation and Boltzmann transport (8 atoms, 2 bands, 204 irreducible k-points): 8 s on 4 vCPUs (Intel Xeon).", "Together these used 9.7 vCPU-minutes."]}}